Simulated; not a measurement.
{"formula": "YBiO2S", "space_group": "P2_1/m", "property": "elastic stiffness", "method": {"name": "r²SCAN, from the stresses under strains of about 1% with the atoms relaxed, at 0 K", "program": "dft", "known_error": "In our tests of r²SCAN on semiconductors and insulators without moments, the bulk modulus was typically 6% from the measured one (167 crystals), and the shear modulus 4%, mostly too high (57)."}, "notes": ["The constants are the independent ones, in Voigt's notation, with x along a and y in the plane of a and b.", "The first three moduli are a polycrystal's, as Hill's means of Reuss's and Voigt's bounds, and they give the sound speeds and the Debye temperature. The hydrostatic bulk modulus is a single crystal's, in the limit of zero pressure. The minimum conductivity is Cahill's estimate of what vibrations alone would carry in the same solid fully disordered, at high temperature, and isn't the crystal's.", "An elastically stable crystal can still have unstable vibrations.", "The values leave out spin–orbit coupling.", "The remaining notes are on the crystal's structure and ground state.", "Without spin–orbit coupling, the gap in r²SCAN of a compound of Pb, Bi or Po can be far wider than the real one, as it is in PbTe and Bi₂Te₃.", "With spin–orbit coupling a gap in r²SCAN is usually too narrow, so it needn't be nearer the real one than the gap without."], "structure": {"cell": {"a": 6.327, "b": 3.95, "c": 7.644, "beta": 105.76}, "sites": [["Y", "2e", 0.1957, 0.25, 0.4294], ["Bi", "2e", 0.1942, 0.25, 0.9095], ["O", "2e", 0.982, 0.25, 0.6301], ["O", "2e", 0.9947, 0.25, 0.119], ["S", "2e", 0.5609, 0.25, 0.3005]], "relaxed_in": "r²SCAN", "starting_structure": "a calculated one from the Alexandria database"}, "values": {"bulk_modulus_GPa": 88.1, "shear_modulus_GPa": 34.7, "young_modulus_GPa": 92.0, "poisson_ratio": 0.33, "elastically_stable": true, "elastic_constants_GPa": {"C11": 130, "C12": 59.7, "C13": 53.8, "C22": 158, "C23": 72.8, "C33": 150, "C44": 54.3, "C55": 39.0, "C66": 21.8, "C15": -5.1, "C25": -7.4, "C35": -17.4, "C46": -19.1}, "density_g_per_cm3": 6.54, "hydrostatic_bulk_modulus_GPa": 86.1, "bulk_modulus_bounds_GPa": [86.1, 90.0], "shear_modulus_bounds_GPa": [29.6, 39.8], "universal_anisotropy_index": 1.8, "bulk_over_shear_modulus": 2.54, "young_moduli_along_x_y_z_GPa": [101, 113, 105], "linear_compressibilities_along_x_y_z_per_TPa": [4.93, 2.82, 3.87], "longitudinal_sound_speed_km_per_s": 4.53, "transverse_sound_speed_km_per_s": 2.3, "mean_sound_speed_km_per_s": 2.58, "debye_temperature_K": 291, "minimum_lattice_thermal_conductivity_W_per_m_K": 0.73}, "ground_state": {"method": "r²SCAN", "program": "dft", "energy_above_hull_meV_per_atom": 50, "magnetic_order": "none"}, "run_times": {"this_property": ["r²SCAN relaxation in a fixed cell for the elastic constants, 9 runs (10 atoms, 100 k-points): from 7 s (3 steps) to 22 s (6 steps) on 16 vCPUs, summing to 2.2 min."]}}